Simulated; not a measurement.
{"formula": "Y3Ni7B2", "space_group": "P6_3/mmc", "property": "relaxed structure and formation energy", "method": {"name": "r²SCAN", "program": "dft", "known_error": "On alloys and other crystals with few anions or none in our tests, it missed measured formation enthalpies by 0.05 eV per atom and volumes by 1.5% on average. Its competing phases and elements may have used one too. Put on one zero, their energies agreed within 0.13 meV per atom in nine of ten, but about one magnetic run in fifty ended in another state."}, "notes": ["A learned potential took the relaxation's first steps, and DFT finished it. No distortion of lower symmetry was looked for, except any that an order of spins or orbitals brings, so the crystal may be unstable against one.", "The hull is built from a list of measured and predicted phases of these elements, in the same method. Most of those were relaxed by a learned potential and then loosely by DFT, which in a few left the potential's cell as it was.", "In our tests the cohesive energies of 22 transition metals missed by 0.4 eV per atom on average, and a compound carries its elements' errors in proportion.", "The states at the Fermi level are averaged over about 0.1 eV.", "A label such as Y1 counts that element's sites, in the structure's order.", "Our list of phases has no other structure of this formula, so none was compared."], "structure": {"cell": {"a": 5.06, "c": 14.189}, "sites": [["Y", "2c", "1/3", "2/3", 0.25], ["Y", "4f", "1/3", "2/3", 0.0318], ["Ni", "2a", 0, 0, 0], ["Ni", "12k", 0.1652, 0.3304, 0.6498], ["B", "2b", 0, 0, 0.25], ["B", "2d", "1/3", "2/3", 0.75]], "relaxed_in": "r²SCAN", "before_relaxation": {"source": "a calculated one from the Materials Project", "space_group": "P6_3/mmc", "cell": {"a": 5.079, "c": 14.257}, "sites": [["Y", "2c", "1/3", "2/3", 0.25], ["Y", "4f", "1/3", "2/3", 0.0308], ["Ni", "2a", 0, 0, 0], ["Ni", "12k", 0.1656, 0.3312, 0.6504], ["B", "2b", 0, 0, 0.25], ["B", "2d", "1/3", "2/3", 0.75]]}}, "values": {"formation_energy_eV_per_atom": -0.477, "energy_above_hull_meV_per_atom": 0, "cohesive_energy_eV_per_atom": 5.25, "band_gap_eV": 0.0, "states_at_fermi_level_per_eV_per_atom": 0.49, "unenhanced_sommerfeld_coefficient_mJ_per_K2_per_mol_of_atoms": 1.17, "density_g_per_cm3": 7.38, "volume_Å3_per_atom": 13.11, "magnetic_order": "none", "dimensions_of_bonding": 3, "is_polar": false, "nearest_neighbours_Å": {"Ni–B": 2.03, "Ni–Ni": 2.51, "Y–Ni": 2.9}, "neighbours": {"Y1": "12 Ni at 2.90 Å, 6 B at 2.92 Å and 2 Y at 3.10 Å", "Y2": "12 Ni (3 at 2.96, 3 at 2.97 and 6 at 3.03 Å) and 4 Y (3 at 3.06 and 1 at 3.10 Å)", "Ni1": "6 Ni at 2.57 Å and 6 Y at 2.96 Å [icosahedron]", "Ni2": "2 B at 2.03 and 2.05 Å (92° apart), 6 Ni at 2.51 to 2.84 Å and 5 Y (2 at 2.90, 1 at 2.97 and 2 at 3.03 Å)", "B1": "6 Ni at 2.03 Å and 3 Y at 2.92 Å [BNi₆Y₃ tricapped trigonal prism]", "B2": "6 Ni at 2.05 Å and 3 Y at 2.92 Å [BNi₆Y₃ tricapped trigonal prism]"}, "lowest_mixture_of_other_formulas": [{"formula": "YNi4B", "space_group": "P6/mmm", "share_of_atoms": 0.6, "formation_energy_eV_per_atom": -0.464, "structure_is_from": "the Materials Project"}, {"formula": "YNi", "space_group": "Pnma", "share_of_atoms": 0.233, "formation_energy_eV_per_atom": -0.374, "structure_is_from": "the Materials Project"}, {"formula": "YNi2B2", "space_group": "C2/c", "share_of_atoms": 0.167, "formation_energy_eV_per_atom": -0.594, "structure_is_from": "the Materials Project"}], "energy_above_that_mixture_meV_per_atom": -13}, "notes_on_the_results": {"notes": ["The formation energy is relative to hcp Y (ferromagnetic in r²SCAN, unlike the real metal; the moments lower it by about 40 meV per atom), ferromagnetic fcc Ni and α-rhombohedral B.", "The relaxed crystal is itself among the listed phases, one from the Materials Project, and the Materials Project or the COD lists a sample in its space group.", "No lower state came from starting with parallel spins."]}, "run_times": {"relaxation_and_ground_state": ["The learned potential PET-OMat, first guess at the structure, which DFT may not use (24 atoms): 8 s on 4 vCPUs (AMD EPYC).", "r²SCAN single point, 5 runs (24 atoms): from 20 s to 1.7 min (both of those: 147 k-points, spin-polarised, light settings) on 4 vCPUs, summing to 3.9 min.", "r²SCAN relaxation (24 atoms, 192 k-points, 5 steps): 27 s on 4 vCPUs (AMD EPYC 9R45).", "r²SCAN single point with band energies (24 atoms, 192 k-points, bands at 87 k-points): 3 s on one H100 GPU.", "Together these used 18 vCPU-minutes and 3 s of an H100."]}}